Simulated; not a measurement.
{"formula": "Ho2Co2Al", "space_group": "Immm", "property": "magnetic moments under pressure", "method": {"name": "r²SCAN, from cells of slightly less and more volume with the shape and atoms relaxed, at 0 K", "program": "our DFT code", "known_error": "In our tests of r²SCAN on three strongly magnetic metals, the net moment's fall with pressure was within 12% of the measured one in two of them, but three times too small in YFe₂, and in 29 crystals whose d ln m/d ln V was 1 or more, another meta-GGA found no magnetic order in half, and typically differed by a factor of two in the rest; none of those tests used our PAW files with 4f in the core."}, "notes": ["The remaining notes are on the crystal's structure and ground state.", "Ho is calculated as trivalent, with its 4f electrons held in the core, so their moment and levels are left out. Its PAW file is pslibrary's, regenerated with an added f projector that was set by agreement with VASP.", "r²SCAN puts the magnetic metals Cr, Fe and Co too low in energy beside many of their compounds, so one that has been made can seem unstable, most of all where that element is among its competing phases.", "r²SCAN can give a metal moments that are too large, or that the real one lacks, and can choose the wrong order."], "caution": "The crystal's structure or ground state is in some doubt; see the notes after the results.", "structure": {"cell": {"a": 4.099, "b": 5.309, "c": 8.389}, "sites": [["Ho", "4i", 0, 0, 0.2947], ["Co", "4g", 0, 0.2864, 0], ["Al", "2b", 0, 0.5, 0.5]], "relaxed_in": "r²SCAN", "starting_structure": "a calculated one from the Open Quantum Materials Database"}, "values": {"log_moment_slope_with_log_volume": 3.52, "hydrostatic_bulk_modulus_GPa": 85.7}, "ground_state": {"method": "r²SCAN", "program": "our DFT code", "energy_above_hull_meV_per_atom": 4, "magnetic_order_without_4f_moments": "antiferromagnetic"}, "notes_on_the_results": {"notes": ["With 2% less and more volume (steps of 0.02 in ln V), and the shape and atoms relaxed, in the same magnetic order, the pressure changes by +1.81 and −1.61 GPa, which is a bulk modulus of 85.7 GPa. Each 1% of volume changes a by 0.15%, b by 0.27% and c by 0.58%.", "The integral of the spin density's size, which is 0.64 μB per atom, changes by −7.01% when squeezed and by +7.09% when stretched, so d ln m/d ln V is 3.52.", "The remaining notes are on the crystal's structure and ground state.", "In its magnetic order, a distortion strains the crystal by up to 0.2% and shifts atoms by up to 0.01 Å, which is averaged out in the structure that is given."]}, "run_times": {"this_property": ["Our DFT code, r²SCAN relaxation in a fixed cell, 9 runs (10 atoms, 486 k-points, spin-polarised): from 42 s (1 step) to 71 s (4 steps) on 16 vCPUs (AMD EPYC), summing to 8.4 min."]}}